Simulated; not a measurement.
{"formula": "GaSi2Te6", "space_group": "C2/c", "property": "orbital make-up of the electronic states", "method": {"name": "r²SCAN+rVV10, with Löwdin's projections of the states", "program": "our DFT code", "known_error": "In our tests on 61 crystals, our DFT code and VASP agreed within 0.05 eV on a centre and 1 point on a share nine times in ten, but another choice of orbitals often changes a share by 10 to 60% of itself, and typically moves a centre by 0.1 eV, or by 0.3 for an early metal's d and 0.7 for a metal's p."}, "notes": ["Our DFT code projects the states on free atoms' orbitals, made orthogonal by Löwdin's method, and our own script averages over energy, so counts and shares are approximate.", "A shell's centre is the mean energy of the middle 80% of its filled states, over all its element's atoms, and its marks are the means around their 10% and 90% points. Its count includes its share of the bonds, so a formally empty shell has one too.", "Energies are from the Fermi level, and states are counted down to −17 eV. A shell may have gaps between its marks, so its centre is a mean and needn't be a level. Weight in a distant band can pull a mark far out, and the centre too.", "Densities of states are of both spins, and are converged to about 5%, except beside narrow peaks and in dips. Those at the Fermi level are averaged over about 0.1 eV, so beside a steep edge they take in its tail.", "The rest of the states lies in shells that aren't named, such as most elements' outer s, or in no orbital, as between the atoms.", "These states are calculated without spin–orbit coupling, which would split Te 5p."], "structure": {"cell": {"a": 13.672, "b": 14.539, "c": 6.529, "beta": 115.57}, "sites": [["Ga", "4e", 0, 0.1977, 0.25], ["Si", "8f", 0.2075, 0.4212, 0.3312], ["Te", "8f", 0.0976, 0.0867, 0.607], ["Te", "8f", 0.1346, 0.2746, 0.1154], ["Te", "8f", 0.1423, 0.4256, 0.6364]], "relaxed_in": "r²SCAN+rVV10", "starting_structure": "a calculated one from the Alexandria database"}, "values": {"filled_shells": {"Ga 4s": {"electrons_per_atom": 1.2, "centre_eV": -7.0, "lower_mark_eV": -11.8, "upper_mark_eV": -3.9}, "Ga 4p": {"electrons_per_atom": 1.9, "centre_eV": null, "lower_mark_eV": null, "upper_mark_eV": -1.5}, "Si 3p": {"electrons_per_atom": 2.5, "centre_eV": null, "lower_mark_eV": null, "upper_mark_eV": -2.0}, "Te 5s": {"electrons_per_atom": 1.8, "centre_eV": -10.83, "lower_mark_eV": -12.5, "upper_mark_eV": -5.1}, "Te 5p": {"electrons_per_atom": 4.2, "centre_eV": -2.36, "lower_mark_eV": -5.6, "upper_mark_eV": -0.5}}, "states_at_the_fermi_level_per_eV_per_atom": 0.44, "mean_states_per_eV_per_atom_in_ranges_from_the_fermi_level": {"−1.5 to 0 eV": 0.72, "−0.3 to 0 eV": 0.56, "0 to 0.3 eV": 0.36, "0 to 1.5 eV": 0.078}, "shares_at_the_fermi_level_percent": {"Te 5p": 92, "Si 3p": 2, "Te 5s": 2, "Ga 4p": 1, "the rest": 3}, "states_at_the_fermi_level_per_eV_per_atom_of_its_element": {"Ga 4s": 0.017, "Ga 4p": 0.041, "Si 3p": 0.043, "Te 5s": 0.01, "Te 5p": 0.61}}, "ground_state": {"method": "r²SCAN+rVV10", "program": "our DFT code", "energy_above_hull_meV_per_atom": 97, "magnetic_order": "none"}, "notes_on_the_results": {"notes": ["Part of Ga 4p lies far down, among the s bands, which pull its lower mark down to −11.4 eV, and can pull its centre too, which comes out at −4.73 eV, so neither is given as a value.", "Part of Si 3p lies far down, among the s bands, which pull its lower mark down to −11.3 eV, and can pull its centre too, which comes out at −4.93 eV, so neither is given as a value.", "Within 1.5 eV of the Fermi level the density of states, per eV and atom and averaged over about 0.1 eV, is highest (0.93) at −1.25 eV. Unaveraged, it is under 0.002, as in a gap or a very light band, from about +0.38 to +1.33 eV."]}, "run_times": {"this_property": ["Our DFT code, r²SCAN+rVV10 single point with density of states (18 atoms, 96 k-points, 539-point k-mesh for the density of states): 97 s on 16 vCPUs (AMD EPYC)."]}}